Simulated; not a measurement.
{"formula": "BaPd2InGa", "space_group": "P4/nmm", "property": "Bader charges", "method": {"name": "r²SCAN, with Bader's analysis of the density", "program": "our DFT code", "known_error": "In our tests on over 100 crystals, our DFT code's and VASP's mean charges of an element differed by 0.01 e in the median, and by about 0.3 e at most, in perchlorates, where our DFT code's match a calculation with all the electrons."}, "notes": ["Sites are numbered by element in the order of the structure's list, and are given only where an element's atoms differ by 0.05 e or more.", "A Bader charge is not an oxidation state: in a salt it's usually smaller, and in an alloy it also counts how the atoms share the space.", "Our own script averages the atoms' charges, and gives any maximum of the density on a bond between two like atoms of a non-metal or metalloid to those atoms.", "Electrons between the atoms, as in an electride, count as an atom's unless the density has a maximum there."], "structure": {"origin_choice": 2, "cell": {"a": 4.779, "c": 10.13}, "sites": [["Ba", "2c", 0.25, 0.25, 0.2477], ["Pd", "2a", 0.75, 0.25, 0], ["Pd", "2c", 0.25, 0.25, 0.5974], ["In", "2c", 0.25, 0.25, 0.8724], ["Ga", "2b", 0.75, 0.25, 0.5]], "relaxed_in": "r²SCAN", "starting_structure": "a calculated one from the Open Quantum Materials Database"}, "values": {"mean_charges_e": {"Ba": 1.27, "Pd": -0.87, "In": 0.25, "Ga": 0.21}, "charges_of_unlike_sites_e": {"Pd1": -0.79, "Pd2": -0.95}, "mean_basin_volumes_Å3": {"Ba": 26.0, "Pd": 24.4, "In": 22.4, "Ga": 18.4}}, "ground_state": {"method": "r²SCAN", "program": "our DFT code", "energy_above_hull_meV_per_atom": 75, "magnetic_order": "none"}, "run_times": {"this_property": ["Our DFT code, r²SCAN single point with Bader charges (10 atoms, 384 k-points): 71 s on 4 vCPUs (Intel Xeon)."]}}